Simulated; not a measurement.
{"material": "amorphous Si₆₈Y₃₂ oxide", "family": "silicate glasses and oxynitrides", "design": {"base": "Si", "second": "Y", "second_percent": 32, "third": null, "third_percent": 0, "fourth": null, "fourth_percent": 0, "nitrogen": 0}, "nominal_atomic_percent": {"O": 64.79, "Si": 23.94, "Y": 11.27}, "method": "One cell of this glass, which learned potentials quenched from the melt and DFT then relaxed. One cell's values scatter about the glass's. Springs kept the hot anions from pairing. So fast a quench leaves more disorder than a real glass has, and the composition may really crystallise or unmix. VASP then calculated the cells in r²SCAN+rVV10 at one k-point, without spin. A cell counts as relaxed if no force is over 0.15 eV/Å. A learned potential proposes how the ions follow a strain or a field, and directions in which it slides are pinned. That can leave one cell's modulus a fifth too high. The moduli are Voigt's averages, an upper bound. Neighbours are counted within 1.32 times the cation's usual distance to its three nearest anions, and their means are over the cations. The mean bond length averages each kind of bond's median. The formation energy is from the elements' crystals and molecules, whose runs had their own cutoff and k-meshes, with no correction. The electrons' responses are plain r²SCAN's. The spectrum is of independent electrons on a finer mesh, with the empty bands raised by HSE06's shift. Tauc's line is fitted where α is 30,000 to 200,000 per cm, and no gap is given where it ends well below the cells' lowest transitions. The index is at 633 nm, from ε∞ in a finite field, with that spectrum's dispersion.", "check_against_measurements": {"summary": "Against measurements on dense films and bulk glasses of oxides and oxynitrides, this method's mean error, and its root-mean-square error in a change, were: density 1% low and 5% (45 cases); Young's modulus 18% low and 21% (29 cases); index 1% high and 3% (34 cases); dielectric constant κ 3% low and 37% (76 cases); Tauc gap 13% low and 23% (31 cases, and 1 with no value). Over amorphous materials of all sorts, they were 1% high and 2% for 50 bond lengths, and 1% high and 13% for 53 coordination numbers. No formation energy or thermal conductivity was compared.", "properties": {"density": {"bar": "met", "least_change_taken_as_resolved": "12%"}, "Young's modulus": {"bar": "missed, with an error in a change of 21% (23% among films), against a bar of 11% and 64% for predicting no change", "least_change_taken_as_resolved": "26%"}, "refractive index": {"bar": "missed, with an error in a change of 4.1% among films, against a bar of 3.5% and 19% for predicting no change", "least_change_taken_as_resolved": "7%"}, "dielectric constant κ": {"bar": "missed, with an error in a change of 37% (45% among films), against a bar of 15% and 90% for predicting no change", "least_change_taken_as_resolved": "57%"}, "Tauc gap": {"bar": "missed, with an error in a change of 23%, against a bar of 9% and 39% for predicting no change", "least_change_taken_as_resolved": "26%"}, "mean bond length": {"bar": "missed, with an error in a change of 2.7% among films, against a bar of 2% and 22% for predicting no change", "least_change_taken_as_resolved": "4%"}, "mean coordination number": {"bar": "missed, with an error in a change of 13% (15% among films), against a bar of 10% and 69% for predicting no change", "least_change_taken_as_resolved": "17%"}}}, "atoms_in_the_cell": {"O": 66, "Si": 24, "Y": 12}, "density_g_per_cm3": 3.27, "youngs_modulus_gpa": 72.892, "mean_coordination": 4.722, "mean_bond_length_angstrom": 1.914, "formation_energy_ev_per_atom": -3.267, "static_dielectric_constant": 7.668, "refractive_index": 1.645, "tauc_gap_ev": 6.642, "bulk_modulus_gpa": 43.347, "shear_modulus_gpa": 29.88, "electronic_dielectric_constant": 2.663, "hse06_gap_between_levels_at_gamma_ev": 6.056, "failures": [], "structure_from_the_learned_potential": {"cubic_cell_side_angstrom": 11.3, "positions_angstrom": {"O": [[8.836, 10.196, 9.116], [8.031, 6.96, 9.003], [4.703, 7.021, 9.157], [4.85, 4.031, 7.015], [4.175, 5.552, 0.005], [10.817, 2.16, 8.253], [9.416, 8.334, 7.325], [4.528, 7.389, 5.682], [2.351, 9.568, 2.724], [0.956, 10.071, 5.021], [6.892, 7.679, 6.759], [4.952, 1.546, 4.988], [10.94, 1.467, 4.672], [5.496, 10.935, 6.796], [8.387, 1.571, 9.362], [10.904, 8.671, 9.672], [1.014, 7.673, 3.644], [2.925, 7.171, 1.75], [1.817, 4.368, 7.406], [1.557, 3.088, 4.523], [8.19, 8.458, 11.231], [5.644, 2.056, 8.882], [6.441, 5.683, 4.955], [6.405, 0.138, 10.387], [8.484, 10.056, 4.545], [0.171, 2.642, 1.797], [0.635, 8.144, 1.038], [3.183, 3.547, 2.347], [9.337, 4.571, 2.067], [6.793, 8.021, 4.171], [10.616, 0.898, 11.233], [11.092, 10.203, 7.514], [1.642, 5.31, 0.177], [8.584, 3.896, 4.822], [5.787, 4.65, 9.362], [8.893, 7.521, 2.279], [6.387, 3.761, 2.636], [9.232, 5.997, 11.066], [2.011, 0.716, 3.661], [10.211, 3.598, 11.012], [1.088, 6.232, 5.85], [6.537, 6.517, 11.078], [1.279, 2.493, 10.642], [3.504, 3.38, 9.293], [5.869, 10.516, 4.168], [8.544, 3.383, 7.487], [8.715, 5.865, 6.65], [11.25, 5.957, 8.362], [2.155, 10.497, 0.069], [1.254, 5.15, 3.364], [7.729, 1.703, 1.423], [2.501, 7.443, 10.394], [7.576, 4.032, 0.249], [10.72, 4.247, 6.276], [3.963, 9.594, 9.671], [3.918, 0.916, 10.645], [8.817, 0.834, 6.946], [2.68, 8.115, 7.837], [2.27, 0.104, 8.825], [5.488, 2.552, 0.3], [10.292, 5.915, 4.219], [9.599, 10.056, 1.255], [3.48, 10.459, 5.136], [1.724, 1.134, 6.362], [7.26, 9.614, 2.171], [3.613, 4.713, 4.657]], "Si": [[9.075, 4.324, 6.301], [10.048, 9.371, 8.447], [2.806, 6.397, 0.346], [8.271, 7.194, 7.426], [7.99, 7.01, 10.597], [5.34, 5.924, 10.199], [8.546, 8.851, 1.505], [4.927, 3.524, 8.537], [1.698, 8.15, 2.256], [5.447, 1.407, 10.407], [1.264, 1.532, 4.868], [2.508, 4.111, 3.651], [11.222, 2.375, 0.238], [0.519, 6.305, 4.283], [9.1, 4.471, 0.487], [7.137, 9.613, 3.806], [2.212, 10.462, 4.057], [6.071, 7.203, 5.406], [9.251, 1.998, 8.069], [0.485, 5.199, 7.066], [3.058, 10.905, 10.153], [4.993, 11.271, 5.307], [3.474, 8.111, 9.221], [6.811, 2.999, 1.287]], "Y": [[3.421, 5.825, 6.566], [8.202, 5.903, 3.501], [3.055, 3.305, 0.236], [0.125, 6.612, 10.362], [1.991, 10.157, 7.014], [8.466, 0.349, 11.267], [1.606, 2.286, 8.354], [10.618, 3.503, 3.576], [0.121, 10.085, 0.062], [5.585, 3.579, 4.704], [10.097, 10.928, 5.574], [7.111, 0.043, 8.178]]}}, "structure_relaxed_by_dft": {"cubic_cell_side_angstrom": 11.241, "positions_angstrom": {"O": [[8.822, 10.101, 9.076], [7.964, 6.986, 8.938], [4.707, 6.95, 9.091], [4.86, 4.015, 6.977], [4.206, 5.503, 0.034], [10.767, 2.141, 8.219], [9.397, 8.286, 7.233], [4.445, 7.422, 5.672], [2.337, 9.506, 2.685], [0.95, 10.017, 4.983], [6.853, 7.72, 6.684], [4.857, 1.592, 4.982], [10.872, 1.453, 4.651], [5.46, 10.891, 6.755], [8.344, 1.532, 9.362], [10.879, 8.562, 9.594], [0.945, 7.651, 3.612], [2.917, 7.1, 1.787], [1.796, 4.339, 7.356], [1.54, 3.087, 4.5], [8.202, 8.464, 11.171], [5.631, 2.025, 8.845], [6.35, 5.708, 4.932], [6.374, 0.102, 10.366], [8.43, 9.993, 4.51], [0.183, 2.624, 1.792], [0.633, 8.059, 0.995], [3.199, 3.556, 2.355], [9.281, 4.536, 2.032], [6.658, 8.044, 4.099], [10.548, 0.884, 11.175], [11.072, 10.15, 7.48], [1.668, 5.239, 0.188], [8.453, 3.846, 4.806], [5.826, 4.609, 9.329], [8.801, 7.452, 2.267], [6.399, 3.841, 2.612], [9.198, 5.983, 10.981], [1.999, 0.721, 3.622], [10.208, 3.606, 10.924], [1.035, 6.207, 5.818], [6.53, 6.526, 11.042], [1.304, 2.436, 10.585], [3.512, 3.386, 9.25], [5.846, 10.578, 4.099], [8.477, 3.35, 7.482], [8.61, 5.823, 6.617], [11.133, 5.885, 8.315], [2.149, 10.406, 0.078], [1.211, 5.138, 3.336], [7.712, 1.716, 1.468], [2.533, 7.381, 10.368], [7.551, 4.0, 0.196], [10.625, 4.2, 6.213], [3.985, 9.528, 9.624], [3.902, 0.907, 10.605], [8.756, 0.809, 6.937], [2.658, 8.038, 7.812], [2.274, 0.076, 8.778], [5.471, 2.536, 0.325], [10.168, 5.878, 4.199], [9.622, 9.994, 1.322], [3.473, 10.406, 5.084], [1.733, 1.121, 6.327], [7.239, 9.618, 2.119], [3.571, 4.735, 4.658]], "Si": [[8.977, 4.284, 6.276], [10.032, 9.29, 8.385], [2.828, 6.331, 0.376], [8.214, 7.183, 7.355], [7.975, 7.022, 10.53], [5.357, 5.88, 10.159], [8.536, 8.811, 1.521], [4.941, 3.505, 8.498], [1.671, 8.089, 2.233], [5.435, 1.387, 10.373], [1.258, 1.531, 4.84], [2.481, 4.123, 3.64], [11.18, 2.352, 0.231], [0.453, 6.282, 4.257], [9.07, 4.455, 0.448], [7.074, 9.613, 3.754], [2.201, 10.407, 4.012], [5.985, 7.237, 5.359], [9.196, 1.971, 8.062], [0.448, 5.15, 7.013], [3.059, 10.827, 10.11], [4.949, 0.015, 5.272], [3.481, 8.045, 9.181], [6.798, 3.014, 1.288]], "Y": [[3.399, 5.814, 6.571], [8.076, 5.832, 3.451], [3.062, 3.249, 0.257], [0.15, 6.518, 10.311], [2.014, 10.079, 6.966], [8.414, 0.311, 0.032], [1.619, 2.263, 8.309], [10.53, 3.473, 3.56], [0.115, 10.014, 0.016], [5.552, 3.594, 4.686], [10.044, 10.855, 5.545], [7.077, 11.222, 8.157]]}}, "run_times": ["melt and quench on the learned potential PET-MAD-S 1.6 (with VASP's single points, to correct its pressure), 6 runs (97 to 102 atoms): 3,666 to 7,228 s each on 4 vCPUs (AMD EPYC, Intel Xeon).", "r²SCAN+rVV10 relaxation in VASP, 6 runs (97 to 102 atoms): 243 to 2,048 s each on 16 vCPUs (AMD EPYC, Intel Xeon).", "r²SCAN response to a field in VASP, 4 runs (97 to 102 atoms): 896 to 2,224 s each on 16 vCPUs (AMD EPYC, Intel Xeon).", "r²SCAN+rVV10 force constants in VASP, 4 runs (97 to 102 atoms): 559 to 760 s each on 16 vCPUs (AMD EPYC).", "r²SCAN+rVV10 elastic constants in VASP, 6 runs (97 to 102 atoms): 883 to 1,367 s each on 16 vCPUs (AMD EPYC).", "HSE06 levels in VASP, 4 runs (97 to 102 atoms): 172 to 280 s each on 16 vCPUs (AMD EPYC, Intel Xeon).", "r²SCAN optical spectrum in VASP, 4 runs (97 to 102 atoms): 675 to 1,280 s each on 16 vCPUs (AMD EPYC).", "r²SCAN response to a field in VASP (again, by damped steps, as the Born charges had missed their sum rule), 2 runs (97 to 102 atoms): 2,403 to 3,181 s each on 16 vCPUs (AMD EPYC)."]}